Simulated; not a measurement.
{"formula": "CsCeCdS3", "space_group": "Cmcm", "property": "magnetic ground state among collinear orders", "method": {"name": "r²SCAN+rVV10", "program": "dft", "known_error": "On compounds of Ce, Yb and the actinides in our tests, it told rightly whether a magnet has a net moment or is an antiferromagnet in 29 of 41, and gave moments to 30 of 43 that have no magnetic order. Its competing phases and elements may have used any of our builds. Put on one zero, their energies agreed within 0.13 meV per atom in nine of ten, but about one magnetic run in fifty ended in another state."}, "notes": ["The moments are spins alone, and a site's is that within a sphere whose radius is about 0.4 of its atom's shortest bond.", "r²SCAN leaves the 4f electron of trivalent Ce at the Fermi level, which can make an insulator a metal. A partly filled 4f shell has several states in r²SCAN, and a calculation can end in one that is up to 0.1 eV per atom above the lowest.", "The moment on Ce is the spin alone, without the orbital moment, which opposes the spin and is usually larger."], "caution": "Some of these results are doubtful; see the notes after them.", "structure": {"cell": {"a": 4.269, "b": 15.203, "c": 11.074}, "sites": [["Cs", "4c", 0, 0.2603, 0.25], ["Ce", "4a", 0, 0, 0], ["Cd", "4c", 0, 0.5414, 0.25], ["S", "4c", 0, 0.9439, 0.25], ["S", "8f", 0, 0.3795, 0.5533]], "relaxed_in": "r²SCAN+rVV10", "starting_structure": "a calculated one from the Open Quantum Materials Database"}, "values": {"magnetic_order": "antiferromagnetic", "kind_of_order_is_decided_in_this_method": true, "net_moment_μB_per_formula_unit": 0.0, "site_moments_μB": {"Ce": [1.0, -1.0]}, "list_of_orders": [{"order": "the ground state's order (spins opposed in all of the Ce–Ce pairs at 4.27 Å, all at 5.54 Å and half at 7.90 Å)", "energy_meV_per_magnetic_atom": -1.1}, {"order": "spins opposed in all of the Ce–Ce pairs at 4.27 Å, half at 5.54 Å and half at 7.90 Å", "energy_meV_per_magnetic_atom": -0.9}, {"order": "spins opposed in all of the Ce–Ce pairs at 4.27 Å, none at 5.54 Å and half at 7.90 Å", "energy_meV_per_magnetic_atom": -0.7}, {"order": "spins opposed in none of the Ce–Ce pairs at 4.27 Å, all at 5.54 Å and all at 7.90 Å", "energy_meV_per_magnetic_atom": -0.6}, {"order": "parallel spins", "energy_meV_per_magnetic_atom": 0}]}, "ground_state": {"method": "r²SCAN+rVV10", "program": "dft", "energy_above_hull_meV_per_atom": 0}, "notes_on_the_results": {"notes": ["By their coarse meshes of k-points, the list's energies can be several meV off.", "Spins are opposed in all of the Ce–Ce pairs at 4.27 Å and in all at 5.54 Å. The spins form alternating (112) layers, 3.3 Å apart. The pairs that S bridges at over 140° are Ce–S–Ce at 5.54 Å (146°), all opposed.", "This is the lowest state found from ten collinear starts. The list's distances and energies, per Ce, are from rougher runs with fewer k-points, on the structure relaxed from parallel spins. With the full k-points, and relaxed only where that promised a gain, this state lies 0.7 meV per Ce below parallel spins. Relaxing this order promised next to no gain, so its structure is the one to which the parallel start relaxed. The list leaves out further states, from −0.6 up.", "Beside the open 4f shell of trivalent Ce, the gap in r²SCAN+rVV10 usually opens at the 4f levels, and one of this size was typically a third of HSE06's in our tests."]}}